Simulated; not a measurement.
{"material": "amorphous SiO₂/largely crystalline HfO₂ with an oxide layer of 75% La and 25% Hg", "family": "dipole layers between amorphous silica and largely crystalline hafnia", "design": {"dopant": "La", "codopant": "Hg", "share": 25}, "added_cations_1e14_per_cm2": {"Hg": 1.81, "La": 5.44}, "method": "Learned potentials made this structure. NEP89 quenched the two films, and PET-MAD relaxed them, and then, with every mass set to 25 u, melted the middle of the stack at 5000 K, held it at 3200 K for 4.5 ps, cooled it to 1400 K in 9 ps and then to 100 K, and relaxed it. r²SCAN at 500 eV (PAW, Γ point, dipole correction) then relaxed it for up to 12 steps, towards 0.12 eV/Å. Atoms tagged 0 stayed where the potentials put them, and those tagged 2 moved as one body. The undoped stacks' and crystalline oxides' values were calculated beforehand in the DFT code, with the same PAW files. A threshold shift is the vacuum step of a blank, which is the same stack with a layer of HfO₂, less this stack's.", "check_against_measurements": "This method missed its check: for six elements, differences between mean shifts were 0.32 V off, where 0.25 was allowed and predicting no change gives 0.44. That supports a large change's direction, and not its size. The other quantities are unchecked. No measured shift was compared for Hg.", "limits": "There is no silicon channel, gate metal or fixed charge, and the layer was put at the interface by hand. The potentials have no explicit long-range electrostatics. PET-MAD's energies favour large dipoles more than r²SCAN's do, so it probably exaggerates differences between layers. The slab's free faces can set its gap. The melt's height is fixed by an assumed volume for each oxide, which the added thickness mostly repeats.", "note": "This is one small glass. Its step scatters from glass to glass by 0.6 to 1.2 V, depending on the layer, so only the mean of many is a prediction. A state's shares are as the DFT code divides it among the atoms, and another division would give other shares.", "zero_of_the_shifts": "The blank only adds HfO₂ to HfO₂, which should shift nothing, yet its vacuum step lies 0.26 ± 0.05 V from that of the stack with no layer, for an unknown cause. So the zero of these shifts is unsure by about that much, and those from the blank were mostly more negative than the measured ones.", "threshold_shift_of_all_cells_V": {"mean": -0.756, "standard_error": 0.068, "cells": 102, "mean_from_the_stack_with_no_layer": -0.483}, "r2SCAN": {"vacuum_step_hafnia_less_silica_eV": -0.01, "slab_gap_eV": 0.95, "highest_filled_state_shares": {"O": 0.94, "Si": 0.0, "Hf": 0.04, "La": 0.02, "Hg": 0.0}, "lowest_empty_state_shares": {"O": 0.46, "Si": 0.04, "Hf": 0.0, "La": 0.01, "Hg": 0.5}, "threshold_shift_V": -0.906, "largest_force_left_eV_per_angstrom": 1.614, "dopants": {"Hg": {"effective_coordination_number": 3.02, "oxygen_bond_angstrom": 2.207, "share_of_its_oxygens_on_Si": 0.71, "share_of_its_oxygens_on_Hf": 0.14}, "La": {"effective_coordination_number": 5.82, "oxygen_bond_angstrom": 2.431, "share_of_its_oxygens_on_Si": 0.37, "share_of_its_oxygens_on_Hf": 0.73}}, "Si_O_Si_bridges": 43, "oxygens_on_one_Si": 10, "O_O_bonds": 0}, "structure_from_the_learned_potentials": {"cell_angstrom": [10.5, 10.5, 30.0], "elements": "O O O O O O O O O O Si O O Si O Si O Si Si Si O O Si O Si Si O O O O O O O O O Si Si Si Si O O O O Si Si Si Si O O O O O O Si O Si Si Si O Si Si O O O Si O O O O O O O O O Hf O O Hf O O O O Hf Hf O Hf Hf O O O O O O O Hf Hf Hf O O O Hf O O O O Hf O O O O O Hf Hf O O O O Hf O O O Hf Hf O O Hf Hf O O O Hf O Hf O O Hf Hf O Hf O Hf O O O O La La O Hg O O La O O O O O O La O La Hg La", "tags": "1111110101100110011011001100011111101000000011001010110101000101010000002122121222221111211211111221122111122212122222112121221122222111112122111111111111111111111", "positions_angstrom": [[2.154, 2.834, 14.224], [5.101, 3.952, 12.468], [9.217, 9.588, 11.005], [0.582, 0.896, 10.739], [9.508, 5.876, 11.547], [8.56, 5.36, 14.139], [4.453, 9.65, 7.038], [0.79, 3.351, 19.107], [8.537, 1.467, 6.589], [0.372, 4.598, 13.356], [4.365, 5.306, 12.236], [7.376, 3.233, 5.276], [0.946, 4.693, 7.278], [1.768, 3.896, 13.093], [5.66, 0.137, 10.846], [6.876, 3.673, 9.199], [5.668, 2.308, 6.801], [5.871, 0.143, 12.464], [0.726, 2.545, 10.534], [7.638, 4.477, 6.317], [7.573, 4.675, 10.241], [6.985, 2.108, 9.66], [7.037, 1.801, 6.061], [3.736, 7.984, 9.096], [8.148, 0.907, 17.367], [10.185, 10.258, 9.897], [4.227, 7.091, 6.69], [0.634, 2.072, 6.869], [2.06, 8.692, 7.171], [9.534, 9.493, 13.69], [2.88, 5.155, 13.004], [4.089, 5.857, 10.712], [0.042, 7.143, 13.662], [9.88, 3.49, 10.449], [9.405, 8.003, 16.004], [10.15, 5.696, 7.301], [10.26, 8.41, 14.691], [1.544, 3.213, 7.607], [5.978, 0.838, 9.448], [6.539, 0.26, 5.684], [0.088, 8.867, 9.003], [5.784, 6.479, 8.666], [7.687, 3.846, 7.815], [4.573, 2.698, 7.927], [5.996, 7.83, 12.413], [4.81, 7.008, 9.836], [0.469, 8.68, 7.421], [9.09, 5.178, 6.176], [5.78, 7.823, 10.813], [5.279, 3.87, 8.841], [5.129, 6.585, 13.016], [10.352, 9.984, 6.646], [1.684, 3.071, 11.706], [8.503, 9.39, 12.461], [9.738, 0.863, 8.776], [9.76, 5.766, 13.194], [5.798, 6.813, 7.059], [9.184, 4.976, 10.249], [4.536, 1.378, 8.883], [9.944, 0.983, 7.175], [3.575, 8.362, 7.508], [1.173, 9.039, 15.177], [6.461, 5.6, 6.23], [3.355, 4.909, 15.994], [6.073, 9.755, 6.9], [7.498, 0.137, 12.644], [9.519, 5.755, 8.795], [6.605, 8.215, 6.749], [3.15, 3.108, 7.266], [6.627, 10.364, 8.316], [1.504, 2.949, 9.195], [10.481, 7.232, 6.904], [4.746, 1.499, 22.907], [6.539, 10.477, 21.08], [1.243, 8.22, 24.296], [1.241, 9.474, 22.713], [3.551, 0.728, 15.639], [6.492, 5.636, 23.196], [1.073, 6.306, 16.333], [1.246, 6.749, 22.909], [6.492, 4.261, 24.666], [8.24, 9.476, 22.714], [9.993, 5.637, 23.196], [4.745, 2.969, 24.298], [5.083, 2.753, 19.658], [1.261, 4.668, 20.529], [3.186, 1.775, 19.265], [9.969, 5.443, 21.047], [8.243, 6.752, 22.906], [9.241, 6.085, 18.168], [1.388, 0.684, 19.071], [1.246, 4.223, 22.716], [0.258, 3.506, 16.371], [4.447, 0.26, 18.898], [1.71, 4.448, 17.215], [1.367, 9.548, 20.44], [4.716, 9.615, 20.492], [2.995, 1.821, 24.724], [2.993, 4.262, 24.675], [2.776, 2.646, 17.493], [8.188, 5.492, 19.851], [9.988, 1.822, 24.723], [2.995, 7.072, 24.724], [10.305, 8.391, 20.91], [1.487, 5.85, 18.849], [5.162, 5.466, 16.954], [4.114, 5.31, 18.774], [6.492, 9.512, 24.672], [8.244, 1.504, 22.898], [4.743, 6.751, 22.905], [2.978, 5.749, 21.074], [9.991, 0.386, 23.197], [4.54, 4.461, 20.521], [6.492, 7.07, 24.723], [9.993, 7.072, 24.722], [4.749, 9.475, 22.711], [4.74, 4.224, 22.715], [2.993, 0.386, 23.196], [3.026, 0.385, 21.085], [9.801, 0.953, 17.271], [1.242, 1.499, 22.913], [3.213, 7.192, 19.05], [4.745, 8.22, 24.296], [9.978, 0.525, 20.92], [2.993, 9.513, 24.665], [8.243, 2.97, 24.292], [8.635, 9.202, 20.436], [6.474, 5.008, 21.004], [8.243, 4.228, 22.71], [6.498, 1.819, 24.721], [8.242, 8.221, 24.297], [9.992, 4.264, 24.668], [6.495, 0.384, 23.196], [3.013, 8.408, 20.711], [9.244, 8.906, 18.534], [10.115, 1.711, 19.191], [0.052, 7.482, 17.683], [6.031, 4.128, 15.817], [1.243, 2.972, 24.3], [1.568, 8.47, 18.644], [2.994, 5.634, 23.201], [9.988, 9.514, 24.669], [3.703, 7.33, 17.112], [8.741, 3.364, 19.613], [7.617, 8.009, 12.583], [4.539, 2.977, 14.556], [7.147, 7.935, 17.713], [6.833, 5.348, 18.249], [5.331, 0.187, 16.259], [7.587, 2.278, 16.817], [5.323, 9.181, 13.01], [8.376, 4.419, 16.26], [7.259, 10.17, 16.752], [5.256, 1.27, 13.329], [5.122, 8.068, 19.31], [7.71, 7.456, 20.169], [6.115, 6.925, 16.079], [8.097, 0.787, 19.037], [1.397, 1.25, 15.885], [2.834, 3.248, 20.66], [2.776, 7.18, 15.12], [9.066, 2.128, 13.832], [7.081, 2.294, 20.574]]}, "structure_after_r2SCAN": {"cell_angstrom": [10.5, 10.5, 30.0], "elements": "O O O O O O O O O O Si O O Si O Si O Si Si Si O O Si O Si Si O O O O O O O O O Si Si Si Si O O O O Si Si Si Si O O O O O O Si O Si Si Si O Si Si O O O Si O O O O O O O O O Hf O O Hf O O O O Hf Hf O Hf Hf O O O O O O O Hf Hf Hf O O O Hf O O O O Hf O O O O O Hf Hf O O O O Hf O O O Hf Hf O O Hf Hf O O O Hf O Hf O O Hf Hf O Hf O Hf O O O O La La O Hg O O La O O O O O O La O La Hg La", "tags": "1111110101100110011011001100011111101000000011001010110101000101010000002122121222221111211211111221122111122212122222112121221122222111112122111111111111111111111", "positions_angstrom": [[2.259, 3.045, 14.294], [5.087, 4.169, 12.656], [9.231, 9.561, 10.933], [0.618, 0.879, 10.723], [9.621, 5.916, 11.412], [8.62, 5.39, 13.911], [4.453, 9.65, 7.038], [1.42, 3.864, 18.908], [8.537, 1.467, 6.589], [0.414, 4.629, 13.298], [4.364, 5.481, 12.262], [7.376, 3.233, 5.276], [0.946, 4.693, 7.278], [1.854, 3.969, 13.06], [5.658, 0.291, 10.914], [6.876, 3.673, 9.199], [5.668, 2.308, 6.801], [6.064, 0.414, 12.483], [0.762, 2.527, 10.545], [7.638, 4.477, 6.317], [7.609, 4.632, 10.273], [6.996, 2.111, 9.648], [7.037, 1.801, 6.061], [3.736, 7.984, 9.096], [8.521, 1.252, 16.655], [10.211, 10.258, 9.87], [4.227, 7.091, 6.69], [0.634, 2.072, 6.869], [2.06, 8.692, 7.171], [9.672, 9.574, 13.569], [2.827, 5.325, 12.862], [4.205, 5.892, 10.705], [0.125, 7.21, 13.471], [9.902, 3.465, 10.469], [9.429, 7.916, 15.766], [10.15, 5.696, 7.301], [10.308, 8.437, 14.533], [1.544, 3.213, 7.607], [5.978, 0.838, 9.448], [6.539, 0.26, 5.684], [0.088, 8.867, 9.003], [5.784, 6.479, 8.666], [7.687, 3.846, 7.815], [4.573, 2.698, 7.927], [5.976, 8.089, 12.418], [4.858, 7.079, 9.834], [0.469, 8.68, 7.421], [9.09, 5.178, 6.176], [5.744, 8.007, 10.813], [5.279, 3.87, 8.841], [5.044, 6.844, 12.959], [10.352, 9.984, 6.646], [1.726, 3.038, 11.736], [8.584, 9.453, 12.399], [9.738, 0.863, 8.776], [9.884, 5.825, 13.015], [5.798, 6.813, 7.059], [9.224, 4.942, 10.198], [4.536, 1.378, 8.883], [9.944, 0.983, 7.175], [3.575, 8.362, 7.508], [1.155, 9.06, 15.269], [6.461, 5.6, 6.23], [3.657, 5.343, 15.676], [6.073, 9.755, 6.9], [7.688, 0.271, 12.539], [9.519, 5.755, 8.795], [6.605, 8.215, 6.749], [3.15, 3.108, 7.266], [6.627, 10.364, 8.316], [1.504, 2.949, 9.195], [10.481, 7.232, 6.904], [5.246, 2.219, 22.472], [7.08, 11.077, 20.563], [1.744, 8.94, 23.862], [1.741, 10.194, 22.278], [3.865, 0.583, 15.306], [6.993, 6.355, 22.761], [1.219, 6.393, 15.985], [1.746, 7.468, 22.474], [6.992, 4.98, 24.231], [8.74, 10.196, 22.279], [10.493, 6.357, 22.761], [5.246, 3.688, 23.863], [5.597, 3.379, 19.211], [1.813, 5.277, 20.217], [3.684, 2.398, 18.927], [10.499, 6.104, 20.648], [8.743, 7.471, 22.471], [9.644, 6.626, 17.998], [1.831, 1.284, 18.421], [1.747, 4.942, 22.282], [0.4, 3.564, 16.73], [4.902, 0.875, 18.47], [2.021, 4.807, 16.991], [1.784, 10.262, 19.976], [5.18, 10.235, 20.052], [3.495, 2.541, 24.289], [3.493, 4.982, 24.24], [3.304, 3.078, 17.027], [8.717, 6.196, 19.691], [10.489, 2.542, 24.289], [3.495, 7.792, 24.289], [10.735, 9.161, 20.537], [1.877, 6.412, 18.454], [5.464, 6.06, 16.56], [4.48, 5.893, 18.373], [6.993, 10.232, 24.237], [8.744, 2.224, 22.463], [5.244, 7.47, 22.47], [3.483, 6.44, 20.632], [10.491, 1.106, 22.762], [5.06, 5.079, 20.099], [6.992, 7.789, 24.288], [10.493, 7.792, 24.287], [5.25, 10.195, 22.276], [5.241, 4.943, 22.28], [3.493, 1.106, 22.761], [3.461, 1.08, 20.614], [10.135, 1.11, 16.628], [1.743, 2.218, 22.478], [3.593, 7.797, 18.728], [5.245, 8.94, 23.861], [10.335, 1.313, 20.25], [3.494, 10.233, 24.23], [8.744, 3.69, 23.858], [9.034, 9.929, 20.019], [6.975, 5.596, 20.56], [8.744, 4.948, 22.276], [6.998, 2.539, 24.286], [8.743, 8.94, 23.862], [10.492, 4.983, 24.233], [6.996, 1.103, 22.761], [3.43, 9.12, 20.291], [9.688, 9.383, 18.152], [10.538, 2.423, 18.4], [0.503, 7.882, 17.34], [6.323, 4.544, 15.641], [1.744, 3.692, 23.866], [1.923, 9.044, 18.272], [3.494, 6.354, 22.766], [10.488, 10.233, 24.234], [3.875, 7.861, 16.738], [9.163, 4.039, 18.897], [7.608, 8.142, 12.578], [4.598, 3.137, 14.922], [7.607, 8.344, 17.388], [7.188, 6.016, 17.782], [5.675, 0.099, 15.872], [8.045, 2.507, 15.757], [5.404, 9.489, 13.047], [8.7, 4.796, 16.376], [7.665, 10.428, 16.204], [5.84, 1.753, 13.345], [5.509, 8.655, 18.874], [8.125, 8.135, 19.846], [6.196, 7.568, 15.58], [8.425, 1.498, 18.293], [1.808, 1.106, 15.865], [3.415, 3.891, 20.35], [3.003, 7.494, 14.79], [7.34, 3.488, 13.29], [7.662, 2.89, 20.093]]}, "run_times": ["melt and quench of 2 cells with the learned potential PET-MAD, 64 runs (163 atoms): 2,840 to 6,545 s each on 4 vCPUs (AMD EPYC, Intel Xeon).", "r²SCAN relaxation, 112 runs (163 atoms): 130 to 1,193 s each on 16 vCPUs (AMD EPYC, Intel Xeon).", "HSE06 single point, 4 runs (163 atoms): 837 to 1,008 s each on 16 vCPUs (Intel Xeon)."]}